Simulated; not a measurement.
{"formula": "Li2UN2", "space_group": "P-3m1", "property": "magnetic ground state among collinear orders", "method": {"name": "r²SCAN", "program": "dft", "known_error": "On compounds of Ce, Yb and the actinides in our tests, it told rightly whether a magnet has a net moment or is an antiferromagnet in 29 of 41, and gave moments to 30 of 43 that have no magnetic order."}, "notes": ["The moments are spins alone, and a site's is that within a sphere whose radius is about 0.4 of its atom's shortest bond.", "The values with spin–orbit coupling rest on a further run, with no atom moved and the spins started along c. All the others leave it out.", "A partly filled 5f shell has several states in r²SCAN, and a calculation can end in one that is up to 0.1 eV per atom above the lowest, with another gap and another ranking of the magnetic orders. In our tests, r²SCAN's volumes for metals with moments on uranium ran from 4% too small to 7% too large. In our tests against measurement, r²SCAN bound U₂N₃ too strongly, by 0.12 to 0.15 eV per atom, though it had UN's formation energy right.", "The moments on uranium are the spins alone, without the orbital moment, which opposes the spin and is usually as large or larger. The real moments on uranium, and their order, may be quite different, and in many such metals they vanish.", "DFT can miss strong correlation in the 5f bands of uranium, so the real states at the Fermi level may be quite different.", "r²SCAN can give a metal moments that are too large, or that the real one lacks, and can choose the wrong order."], "caution": "Some of these results are doubtful; see the notes after them.", "values": {"magnetic_order": "antiferromagnetic", "kind_of_order_is_decided_in_this_method": false, "net_moment_μB_per_formula_unit": 0.0, "site_moments_μB": {"U": [1.62, -1.62], "N": [0.09, -0.09]}, "with_spin_orbit": {"sizes_of_spin_moments_μB": {"U": 1.48}}, "without_it_on_the_same_k_points": {"sizes_of_spin_moments_μB": {"U": 1.59}}, "list_of_orders": [{"order": "the ground state's order (spins opposed in none of the U–U pairs at 3.51 Å, all at 5.51 Å and none at 6.08 Å)", "energy_meV_per_magnetic_atom": -2.6}, {"order": "parallel spins", "energy_meV_per_magnetic_atom": 0}, {"order": "spins opposed in 2/3 of the U–U pairs at 3.51 Å, half at 5.51 Å and 2/3 at 6.08 Å", "energy_meV_per_magnetic_atom": 25}, {"order": "spins opposed in 2/3 of the U–U pairs at 3.51 Å, none at 5.51 Å and 2/3 at 6.08 Å", "energy_meV_per_magnetic_atom": 25}]}, "structure": {"cell": {"a": 3.507, "c": 5.509}, "sites": [["Li", "2d", "1/3", "2/3", 0.3959], ["U", "1a", 0, 0, 0], ["N", "2d", "1/3", "2/3", 0.772]], "relaxed_in": "r²SCAN", "starting_structure": "a calculated one from the Materials Project"}, "ground_state": {"method": "r²SCAN", "program": "dft", "energy_above_hull_meV_per_atom": 42}, "notes_on_the_results": {"notes": ["By their coarse meshes of k-points, the list's energies can be several meV off.", "The crystal's relaxation began in space group P-3 with 15 atoms in the primitive cell, and ended within 0.03 Å of the higher symmetry of space group P-3m1.", "The magnetic order is undecided, since the lowest states are too close to rank with confidence. One of them has a net moment of 2.0 μB per formula unit, and the values are for another. Spins are parallel out to 3.51 Å, and opposed in all of the U–U pairs at 5.51 Å and in none at 6.07 Å. The spins form alternating (001) layers, 5.5 Å apart.", "This is the lowest state found from eight collinear starts. The list's distances and energies, per U, are from rougher runs with fewer k-points, on the structure relaxed from parallel spins. With the two compared states relaxed and with the full k-points, this state lies 1.6 meV per U below parallel spins. The list leaves out further states, from +26 up."]}}